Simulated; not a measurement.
{"formula": "PbMnInCl5", "space_group": "C2/c", "property": "magnetic ground state among collinear orders", "method": {"name": "r²SCAN+U+rVV10 (U = 1.7 eV on Mn)", "program": "dft", "known_error": "On oxides and halides with a U in our tests, it told rightly whether a magnet has a net moment or is an antiferromagnet in 158 of 184, missed measured ordered moments by 0.3 μB on average, and gave an order to 10 of 11 that really have none. Its competing phases and elements may have used any of our builds. Put on one zero, their energies agreed within 0.13 meV per atom in nine of ten, but about one magnetic run in fifty ended in another state."}, "notes": ["The moments are spins alone, and a site's is that within a sphere whose radius is about 0.4 of its atom's shortest bond.", "The values with spin–orbit coupling rest on a further run, with no atom moved and the spins started along c. All the others leave it out.", "In our tests on five chlorides and bromides, the gap in r²SCAN with a U was up to 1.5 eV too narrow.", "With spin–orbit coupling a gap in r²SCAN+U+rVV10 is usually too narrow, so it needn't be nearer the real one than the gap without."], "caution": "Some of these results are doubtful; see the notes after them.", "values": {"magnetic_order": "antiferromagnetic", "kind_of_order_is_decided_in_this_method": true, "net_moment_μB_per_formula_unit": 0.0, "site_moments_μB": {"Mn": [4.34, -4.34]}, "with_spin_orbit": {"sizes_of_spin_moments_μB": {"Mn": 4.34}}, "without_it_on_the_same_k_points": {"sizes_of_spin_moments_μB": {"Mn": 4.34}}, "list_of_orders": [{"order": "the ground state's order (spins opposed in all of the Mn–Mn pairs at 5.45 Å and all at 6.59 Å)", "energy_meV_per_magnetic_atom": -0.9}, {"order": "spins opposed in half of the Mn–Mn pairs at 5.45 Å and none at 6.59 Å", "energy_meV_per_magnetic_atom": -0.9}, {"order": "spins opposed in none of the Mn–Mn pairs at 5.45 Å and all at 6.59 Å", "energy_meV_per_magnetic_atom": -0.8}, {"order": "spins opposed in all of the Mn–Mn pairs at 5.45 Å and half at 6.59 Å", "energy_meV_per_magnetic_atom": -0.7}, {"order": "parallel spins", "energy_meV_per_magnetic_atom": 0}]}, "structure": {"cell": {"a": 8.903, "b": 12.341, "c": 9.708, "beta": 112.6}, "sites": [["Pb", "4a", 0, 0, 0], ["Mn", "4e", 0, 0.3194, 0.25], ["In", "4e", 0, 0.6516, 0.25], ["Cl", "4e", 0, 0.8867, 0.25], ["Cl", "8f", 0.1337, 0.2085, 0.1324], ["Cl", "8f", 0.1743, 0.4242, 0.4549]], "relaxed_in": "r²SCAN+U+rVV10 (U = 1.7 eV on Mn)", "starting_structure": "a calculated one from the Alexandria database"}, "ground_state": {"method": "r²SCAN+U+rVV10", "program": "dft", "energy_above_hull_meV_per_atom": 95}, "notes_on_the_results": {"notes": ["By their coarse meshes of k-points, the list's energies can be several meV off.", "The lowest orders that were compared lie within 1 meV per magnetic atom of each other, so in this method the crystal would order only below about 10 K, if at all, unless other pairs of spins couple more strongly.", "Spins are opposed in all of the Mn–Mn pairs at 5.45 Å and in all at 6.59 Å. The spins form alternating (001) layers, 4.5 Å apart.", "This is the lowest state found from nine collinear starts. The list's distances and energies, per Mn, are from rougher runs with fewer k-points, on the structure relaxed from parallel spins. With the full k-points, and relaxed only where that promised a gain, this state lies 0.9 meV per Mn below parallel spins. Relaxing this order promised next to no gain, so its structure is the one to which the parallel start relaxed. The list leaves out further states, from −0.6 up."]}}